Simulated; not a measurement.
{"material": "amorphous SiO₂/largely crystalline HfO₂ with an oxide layer of Pr, at 10.9×10¹⁴ cations/cm²", "family": "thinner and thicker dipole layers between amorphous silica and largely crystalline hafnia", "design": {"dopant": "Pr", "codopant": null, "share": 50, "cations": 12}, "added_cations_1e14_per_cm2": {"Pr": 10.88}, "method": "Learned potentials made this structure. NEP89 quenched the two films, and PET-MAD relaxed them, and then, with every mass set to 25 u, melted the middle of the stack at 5000 K, held it at 3200 K for 4.5 ps, cooled it to 1400 K in 9 ps and then to 100 K, and relaxed it. r²SCAN in our DFT code at 500 eV (PAW, Γ point, dipole correction) then relaxed it for up to 12 steps, towards 0.12 eV/Å. Atoms tagged 0 stayed where the potentials put them, and those tagged 2 moved as one body. The undoped stacks' and crystalline oxides' values were calculated beforehand in our DFT code, with the same PAW files. A threshold shift is the vacuum step of a blank, which is the same stack with a layer of HfO₂, less this stack's. The learned potential is poor for open 4f shells, so it melted La in place of Pr, and only the DFT relaxation tells the two apart. There Pr is trivalent, with its 4f electrons held in the core, so their levels are left out of the gap. The blank's layer has as many cations as this one. What HSE06 adds to the blank is taken from a blank with eight. No cell was tested for whether bonds still join the silica to the hafnia.", "check_against_measurements": "At this dose the method failed its check. With La, Al and Y, mean shifts from the blank were 0.37 V off, where predicting no shift gives 0.29, though the three came out in the measured order. From the stack with no layer, which wasn't the check's zero, they were 0.20 V off. The measured values were interpolated or scaled from other doses, and the other elements and quantities are unchecked at this one. No measured shift was compared for Pr.", "limits": "There is no silicon channel, gate metal or fixed charge, and the layer was put at the interface by hand. The potentials have no explicit long-range electrostatics. PET-MAD's energies favour large dipoles more than r²SCAN's do, so it probably exaggerates differences between layers. The slab's free faces can set its gap. The melt's height is fixed by an assumed volume for each oxide, which the added thickness mostly repeats.", "note": "This is one small glass. Its step scatters from glass to glass by 0.6 to 1.2 V, depending on the layer, so only the mean of many is a prediction. A state's shares are as our DFT code divides it among the atoms, and another division would give other shares.", "caution": "Some of these results are doubtful; see the notes after them.", "zero_of_the_shifts": "The blank only adds HfO₂ to HfO₂, which should shift nothing, yet its vacuum step lies 0.41 ± 0.05 V from that of the stack with no layer, for an unknown cause. So the zero of these shifts is unsure by about that much, and those from the blank were mostly more negative than the measured ones.", "threshold_shift_of_all_cells_V": {"mean": -0.858, "standard_error": 0.08, "cells": 127, "mean_from_the_stack_with_no_layer": -0.445}, "r2SCAN": {"vacuum_step_hafnia_less_silica_eV": 0.21, "slab_gap_eV": 3.693, "highest_filled_state_shares": {"O": 0.95, "Si": 0.0, "Hf": 0.02, "Pr": 0.02}, "lowest_empty_state_shares": {"O": 0.65, "Si": 0.16, "Hf": 0.0, "Pr": 0.18}, "threshold_shift_V": -1.446, "largest_force_left_eV_per_angstrom": 0.221, "dopants": {"Pr": {"effective_coordination_number": 5.35, "oxygen_bond_angstrom": 2.41, "share_of_its_oxygens_on_Si": 0.47, "share_of_its_oxygens_on_Hf": 0.42}}, "Si_O_Si_bridges": 40, "oxygens_on_one_Si": 16, "O_O_bonds": 0}, "structure_from_the_learned_potentials": {"cell_angstrom": [10.5, 10.5, 31.0], "elements": "O Si O O Si Si O O O O O Si O Si O Si O O Si O O O O Si Si O Si O Si O Si O O O Si Si O O Si O O O Si O Si O Si Si Si O O O Si Si O O O Si O O O O O O O Si O O O O O O O O O Hf Hf O O O O O O O O Hf O O O O O O O Hf O O O O O O Hf Hf O O O O Hf O Hf Hf O O O Hf Hf O O O O Hf O O O Hf O Hf O O O Hf Hf Hf O Hf O Hf O Hf Hf Hf Hf O O Hf Pr Pr Pr O O O Pr O O O O O Pr O Pr Pr Pr Pr O O O O Pr Pr Pr O O O O O", "tags": "100000110010011000101101101111001010101110010001001100001110001000001010212211122222122112221212211112211111122111121221112122222222221111221111111111111111111111111111111111", "positions_angstrom": [[8.457, 9.489, 9.736], [5.124, 1.172, 6.317], [5.323, 3.706, 8.655], [8.865, 1.651, 6.02], [7.66, 2.62, 6.539], [10.136, 1.412, 6.99], [4.306, 7.971, 12.499], [3.73, 1.328, 10.071], [8.237, 4.099, 6.286], [4.528, 6.225, 8.661], [6.901, 7.75, 12.389], [8.641, 9.618, 8.147], [7.549, 8.554, 5.295], [3.922, 6.295, 17.948], [10.228, 7.056, 10.189], [0.167, 6.698, 8.681], [8.772, 8.165, 7.445], [3.753, 8.69, 9.122], [3.09, 10.26, 9.589], [9.89, 0.076, 7.868], [9.553, 3.792, 10.423], [7.259, 1.894, 15.922], [0.75, 8.021, 7.885], [10.413, 7.644, 11.749], [8.017, 7.408, 13.538], [2.434, 0.303, 8.18], [5.595, 8.336, 11.631], [5.762, 1.604, 12.962], [2.876, 2.658, 10.565], [3.356, 4.133, 10.011], [5.025, 7.752, 8.705], [9.002, 6.321, 5.476], [6.389, 1.779, 10.337], [10.246, 2.674, 8.018], [9.12, 10.353, 10.954], [6.013, 2.256, 8.852], [10.049, 9.266, 11.759], [3.163, 4.462, 7.257], [10.303, 2.591, 9.683], [9.172, 6.777, 12.463], [2.354, 9.968, 10.968], [3.552, 1.296, 5.936], [1.809, 5.321, 6.955], [6.025, 1.613, 18.161], [9.44, 5.14, 6.505], [1.423, 5.681, 8.508], [2.34, 0.419, 6.571], [5.732, 1.791, 16.549], [8.935, 7.883, 5.836], [7.305, 10.165, 7.422], [2.801, 2.62, 12.171], [7.974, 0.407, 11.956], [4.047, 4.688, 8.649], [1.264, 8.144, 6.336], [5.156, 1.198, 7.955], [0.493, 4.634, 6.235], [5.957, 7.745, 10.075], [6.414, 0.884, 11.712], [9.851, 1.15, 10.356], [9.471, 5.82, 7.982], [0.996, 1.225, 6.165], [10.416, 8.448, 5.432], [8.579, 8.686, 14.29], [2.024, 6.709, 6.089], [6.22, 2.295, 5.827], [6.49, 9.203, 6.374], [7.465, 2.416, 8.143], [5.609, 8.139, 7.229], [1.214, 7.257, 12.527], [2.268, 9.375, 6.048], [1.365, 2.599, 10.02], [5.518, 10.246, 5.639], [4.423, 5.023, 25.655], [0.048, 2.945, 19.824], [6.907, 10.272, 23.887], [8.382, 3.272, 25.274], [9.576, 6.748, 21.57], [7.986, 0.032, 19.86], [7.998, 3.007, 19.647], [1.658, 3.269, 23.888], [4.425, 8.521, 25.652], [6.904, 3.273, 23.892], [9.63, 3.281, 23.687], [4.426, 1.522, 25.652], [6.299, 6.756, 20.184], [5.792, 5.023, 24.182], [4.383, 10.274, 23.695], [2.166, 1.522, 18.144], [8.118, 1.606, 21.779], [1.658, 6.769, 23.891], [1.983, 1.517, 25.702], [9.677, 1.524, 25.64], [5.927, 8.703, 18.038], [0.544, 5.02, 24.174], [0.236, 1.453, 21.956], [7.237, 8.524, 25.703], [1.982, 5.017, 25.704], [0.209, 4.947, 22.01], [0.377, 6.947, 20.011], [5.261, 1.516, 21.921], [10.189, 8.967, 17.989], [0.547, 8.518, 24.171], [4.379, 6.774, 23.696], [5.677, 8.562, 22.008], [8.416, 5.172, 20.927], [9.249, 3.783, 14.531], [4.311, 10.053, 21.66], [0.363, 8.559, 22.066], [6.949, 8.713, 19.813], [0.548, 1.518, 24.171], [7.238, 1.521, 25.702], [1.687, 8.837, 18.4], [0.311, 3.782, 17.143], [9.303, 10.351, 21.535], [6.94, 4.883, 19.432], [1.983, 8.52, 25.702], [3.224, 5.232, 21.344], [6.906, 6.772, 23.892], [1.66, 10.27, 23.886], [9.345, 3.236, 21.434], [5.419, 10.229, 20.01], [0.13, 10.115, 19.962], [9.676, 5.025, 25.648], [6.579, 1.558, 20.159], [9.678, 8.521, 25.643], [8.383, 6.77, 25.275], [4.378, 3.278, 23.697], [9.63, 6.773, 23.686], [7.236, 5.022, 25.705], [3.128, 3.268, 25.281], [8.384, 10.271, 25.272], [5.795, 1.522, 24.18], [9.633, 10.273, 23.686], [3.13, 10.268, 25.278], [8.405, 8.425, 21.361], [4.608, 6.742, 21.428], [4.99, 3.157, 15.984], [1.657, 8.536, 20.424], [3.13, 6.768, 25.281], [5.796, 8.523, 24.18], [1.435, 1.404, 19.975], [10.5, 7.959, 16.306], [5.617, 5.061, 22.139], [4.299, 3.514, 21.618], [10.494, 9.954, 14.812], [3.304, 0.382, 12.979], [7.884, 5.408, 10.63], [1.354, 1.672, 14.393], [2.834, 5.084, 17.785], [3.185, 8.268, 21.713], [0.648, 3.424, 13.183], [1.528, 4.931, 14.684], [9.909, 0.145, 16.998], [7.549, 6.268, 14.597], [8.436, 8.061, 18.491], [3.955, 7.294, 16.636], [6.841, 7.089, 16.816], [4.669, 0.601, 16.134], [6.903, 3.593, 14.217], [2.515, 3.049, 16.387], [9.021, 2.403, 17.551], [3.902, 9.794, 17.868], [5.548, 3.462, 20.06], [5.572, 9.976, 11.463], [3.567, 7.07, 19.404], [6.954, 4.461, 12.119], [10.057, 5.496, 15.919], [1.565, 4.85, 19.788], [2.808, 7.21, 14.205], [2.674, 2.741, 20.748], [2.197, 9.339, 14.375], [7.994, 5.054, 17.702], [2.738, 10.389, 20.452], [5.424, 5.634, 18.045]]}, "structure_after_r2SCAN": {"cell_angstrom": [10.5, 10.5, 31.0], "elements": "O Si O O Si Si O O O O O Si O Si O Si O O Si O O O O Si Si O Si O Si O Si O O O Si Si O O Si O O O Si O Si O Si Si Si O O O Si Si O O O Si O O O O O O O Si O O O O O O O O O Hf Hf O O O O O O O O Hf O O O O O O O Hf O O O O O O Hf Hf O O O O Hf O Hf Hf O O O Hf Hf O O O O Hf O O O Hf O Hf O O O Hf Hf Hf O Hf O Hf O Hf Hf Hf Hf O O Hf Pr Pr Pr O O O Pr O O O O O Pr O Pr Pr Pr Pr O O O O Pr Pr Pr O O O O O", "tags": "100000110010011000101101101111001010101110010001001100001110001000001010212211122222122112221212211112211111122111121221112122222222221111221111111111111111111111111111111111", "positions_angstrom": [[8.424, 9.492, 9.723], [5.124, 1.172, 6.317], [5.323, 3.706, 8.655], [8.865, 1.651, 6.02], [7.66, 2.62, 6.539], [10.136, 1.412, 6.99], [4.388, 7.605, 12.269], [3.719, 1.311, 10.052], [8.237, 4.099, 6.286], [4.528, 6.225, 8.661], [7.022, 7.812, 12.16], [8.641, 9.618, 8.147], [7.549, 8.554, 5.295], [4.041, 6.091, 17.325], [10.294, 7.124, 10.165], [0.167, 6.698, 8.681], [8.772, 8.165, 7.445], [3.753, 8.69, 9.122], [3.055, 10.246, 9.608], [9.89, 0.076, 7.868], [9.613, 3.863, 10.398], [7.204, 1.735, 15.453], [0.75, 8.021, 7.885], [10.356, 7.701, 11.703], [7.98, 7.252, 13.338], [2.434, 0.303, 8.18], [5.613, 8.25, 11.515], [5.66, 1.61, 12.815], [2.902, 2.638, 10.582], [3.306, 4.112, 9.963], [5.025, 7.752, 8.705], [9.002, 6.321, 5.476], [6.4, 1.624, 10.254], [10.246, 2.674, 8.018], [9.021, 10.392, 10.938], [6.013, 2.256, 8.852], [9.924, 9.303, 11.763], [3.163, 4.462, 7.257], [10.294, 2.611, 9.681], [9.181, 6.688, 12.302], [2.296, 9.95, 10.959], [3.552, 1.296, 5.936], [1.809, 5.321, 6.955], [5.606, 1.247, 17.478], [9.44, 5.14, 6.505], [1.423, 5.681, 8.508], [2.34, 0.419, 6.571], [5.637, 1.655, 15.909], [8.935, 7.883, 5.836], [7.305, 10.165, 7.422], [2.907, 2.67, 12.172], [7.883, 0.375, 11.963], [4.047, 4.688, 8.649], [1.264, 8.144, 6.336], [5.156, 1.198, 7.955], [0.493, 4.634, 6.235], [6.054, 7.754, 9.957], [6.334, 0.806, 11.65], [9.741, 1.206, 10.362], [9.471, 5.82, 7.982], [0.996, 1.225, 6.165], [10.416, 8.448, 5.432], [8.468, 8.332, 14.377], [2.024, 6.709, 6.089], [6.22, 2.295, 5.827], [6.49, 9.203, 6.374], [7.465, 2.416, 8.143], [5.609, 8.139, 7.229], [1.07, 7.586, 12.665], [2.268, 9.375, 6.048], [1.331, 2.545, 10.15], [5.518, 10.246, 5.639], [4.5, 4.767, 24.865], [0.03, 2.621, 19.073], [6.984, 10.016, 23.098], [8.459, 3.016, 24.484], [9.639, 6.522, 20.775], [7.999, -0.195, 19.132], [7.97, 2.695, 18.693], [1.734, 3.013, 23.099], [4.502, 8.265, 24.862], [6.981, 3.017, 23.102], [9.706, 3.024, 22.897], [4.502, 1.266, 24.862], [6.415, 6.51, 19.44], [5.869, 4.767, 23.392], [4.459, 10.018, 22.905], [2.201, 1.242, 17.404], [8.155, 1.412, 21.002], [1.734, 6.513, 23.101], [2.06, 1.261, 24.912], [9.754, 1.268, 24.851], [5.972, 8.595, 17.346], [0.621, 4.763, 23.384], [0.289, 1.195, 21.2], [7.314, 8.267, 24.913], [2.059, 4.76, 24.914], [0.28, 4.707, 21.216], [0.42, 6.709, 19.18], [5.312, 1.284, 21.148], [10.268, 8.72, 17.387], [0.624, 8.262, 23.382], [4.456, 6.518, 22.906], [5.77, 8.322, 21.217], [8.494, 4.867, 20.147], [9.243, 3.504, 14.268], [4.356, 9.811, 20.906], [0.466, 8.222, 21.29], [6.951, 8.508, 19.137], [0.624, 1.262, 23.381], [7.315, 1.265, 24.912], [1.813, 8.664, 17.712], [0.514, 3.714, 16.725], [9.324, 10.139, 20.774], [7.017, 4.618, 18.664], [2.06, 8.264, 24.912], [3.295, 5.0, 20.5], [6.983, 6.516, 23.102], [1.737, 10.013, 23.096], [9.384, 2.991, 20.698], [5.443, 9.992, 19.291], [0.161, 9.842, 19.234], [9.753, 4.768, 24.858], [6.547, 1.316, 19.363], [9.754, 8.264, 24.853], [8.46, 6.514, 24.486], [4.454, 3.021, 22.907], [9.707, 6.517, 22.897], [7.312, 4.766, 24.915], [3.205, 3.012, 24.491], [8.46, 10.014, 24.482], [5.871, 1.265, 23.39], [9.71, 10.016, 22.897], [3.206, 10.012, 24.488], [8.484, 8.204, 20.634], [4.694, 6.489, 20.664], [5.006, 3.104, 15.425], [1.798, 8.241, 19.692], [3.206, 6.512, 24.491], [5.872, 8.266, 23.39], [1.472, 1.128, 19.238], [10.768, 7.651, 15.756], [5.678, 4.8, 21.356], [4.323, 3.283, 20.83], [10.787, 9.597, 14.324], [3.432, 0.422, 13.064], [7.885, 5.48, 10.464], [1.333, 1.378, 14.036], [2.92, 4.933, 17.134], [3.282, 8.016, 21.014], [0.574, 3.193, 12.844], [1.545, 4.769, 14.165], [9.972, -0.123, 16.364], [7.375, 5.959, 14.082], [8.5, 7.832, 17.817], [4.095, 7.092, 16.019], [6.958, 6.966, 16.244], [4.548, 0.593, 15.238], [6.88, 3.55, 13.875], [2.582, 2.915, 15.832], [9.212, 2.165, 16.765], [3.893, 9.627, 17.015], [5.593, 3.225, 19.297], [5.48, 9.893, 11.465], [3.694, 6.93, 18.719], [6.8, 4.276, 11.676], [10.118, 5.363, 15.521], [1.514, 4.544, 19.028], [2.89, 6.981, 13.995], [2.688, 2.514, 19.956], [2.581, 9.209, 14.467], [8.134, 4.913, 16.981], [2.734, 10.148, 19.806], [5.515, 5.392, 17.356]]}, "notes_on_the_results": {"known_limit": "Where our DFT code holds a lanthanide's 4f shell in the core, it uses pslibrary's PAW files with an added f projector. That projector was set by agreement with VASP, so a repeat in VASP isn't wholly independent. "}, "run_times": ["melt and quench of 2 cells with the learned potential PET-MAD, 64 runs (174 atoms): 2,315 to 6,805 s each on 4 vCPUs (AMD EPYC, Intel Xeon).", "r²SCAN relaxation in our DFT code, 128 runs (174 atoms): 188 to 1,014 s each on 16 vCPUs (AMD EPYC, Intel Xeon).", "HSE06 single point in our DFT code, 4 runs (174 atoms): 614 to 946 s each on 16 vCPUs (AMD EPYC, Intel Xeon)."]}